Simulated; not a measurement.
{"step": "Ru(CH2CHCHCH2)(PhEt)* → Ru(CH2CHCHCH)(PhEt)* + H*", "covered_by": "O*, 8 in the cell, or 5.0 a nm²", "abbreviations": {"PhEt": "ethylbenzene, C8H10"}, "face": "Ru(0001)", "about": "Part of a network of reactions for the thermal atomic layer deposition of Ru on itself. The slab was cut from the crystal at rev-vdW-DF2's lattice (a = 2.711, c = 4.276 Å), and is 6.4 Å thick, with its lowest 50% of atoms held. In rev-vdW-DF2's tests of this slab with Cl, CO and an adatom, a finer k-mesh than the energies' moved an energy of adsorption by up to 0.01 eV (0.5%), a wider cell (where the site was the same) by 0.01 eV (0.6%), and more held layers by 0.07 eV (3.3%), where the percentages are of those energies' mean size.", "method": "Plane-wave PAW DFT in our DFT code. rev-vdW-DF2 made the structures and vibrations, from starts that learned potentials proposed, and r²SCAN+rVV10, optB88-vdW and RPBE are single points on those structures. optB88-vdW is close kin to rev-vdW-DF2, so their agreement shows little. RPBE has no dispersion, so it binds large fragments too weakly, to the slab and to each other. A star marks what is adsorbed. Energies are electronic, with no zero-point energy unless they say so. PET-MAD ran with D3 dispersion. The slab is Ru100, with its lowest 50 atoms held, in a cell of 1.59 nm² by 25 Å, with a dipole correction. Its k-mesh is 2×2 shifted for structures and 3×3 shifted for energies, which are extrapolated from a Gaussian smearing of 0.2 eV. Each energy had a search for lower electronic states. rev-vdW-DF2's also tested for a magnet, and the other methods have spin only where it found one. In a bond or a structure the slab's atoms are marked (s) and the layer's (l), and z is from the slab's highest atom under the layer alone. Atoms count as bonded within 1.22 times the sum of their covalent radii plus 0.1 Å, and hollows of different stacking aren't told apart. Wavenumbers are with the slab held still, so by the reduced mass the stretch of a bond to one of its atoms is too low, by up to about half where that atom is much the lighter. The layer is held still too, so the stretch of a heavy atom's bond to one of its light atoms can be several times too low. The layer's copies are spectators, and whatever the equation names is added to them. Every structure has that same count, which stay whole on the slab but are arranged anew, and its energy is taken against the layer alone, as its own search arranged it, which needn't be the lowest way. What is added can squeeze the spectators into the rest of a small cell, which can cost more than on a wide face at this coverage. Only a metal atom that is added, bare or in a complex, may bond to spectators, and not if one of its ligands is their like. Any other bond to one counts as another species, and so as another step. Whether such a layer would form, or last at a process's temperature, isn't tested here. Each reactant and product is at its lowest found, in a cell of its own with the whole layer. But Ru(CH2CHCHCH2)(PhEt)* was sought by landing the free molecule, so a lower form may lie behind a barrier. A path may pass through such a form, and the values still count from the given one.", "the_layer_alone_in_rev-vdW-DF2": {"copies_by_their_bonds": {"O to 3 Ru": 8}}, "search": "The learned potential PET-MAD began 18 scans and 40 guesses with the bonds half made, tried tops in 64 further arrangements of the spectators, and refined the lowest. A further search put DFT's top on the clean face among the spectators. DFT tried only the lowest few paths, and a lower one may exist. Moves between sites, of the spectators too, are taken to be faster than the step.", "known_errors": ["Against 15 barriers of small molecules on Ru, Rh, Ir and NiAl, derived from measurements (three are those of functionals that match molecular beams, one of them RPBE), the mean absolute error was 0.41 eV (46% of the mean size) in rev-vdW-DF2, 0.50 (55%) in r²SCAN+rVV10, 0.35 (39%) in optB88-vdW and 0.16 (18%) in RPBE. On average rev-vdW-DF2 put the 7 from the gas 0.56 eV (77%) too low, the 5 splittings on the surface 0.29 eV (31%) too low and the 3 recombinations 0.28 eV (22%) too high. In rev-vdW-DF2, 29 differences between them of over 0.2 eV (0.87 on average) were 58% off, and 86% had the right sign. So rev-vdW-DF2 missed our pass mark (0.2 eV and 25%, with differences under 50% off and 85% right in sign). RPBE met it. Trends between faces are barely tested. No measured case had a halogen, a precursor or a large ligand, or was on Mo or a silicide.", "In all 26 whole reactions that were checked against tabulated enthalpies (of metal halides, carbonyls and RuO₄), all four methods put the way from the gaseous precursor to the film too far uphill, by a mean 1.6 to 1.9 eV a molecule (47% to 57% of the mean size). Their spread doesn't show this error, and how it's shared among the steps is unknown.", "That check is of clean faces. Among spectators only two values were checked, water's binding among O on Ru and CO's barrier to burning among O on Rh (with 0.44 of a layer, against the measured 0.5), and the mean absolute error was 0.18 eV (20% of the mean size) in rev-vdW-DF2, 0.33 (37%) in r²SCAN+rVV10, 0.18 (21%) in optB88-vdW and 0.27 (30%) in RPBE. These are too few for a pass.", "A lower arrangement may exist. A fragment that is no step's reactant has seldom had such a start.", "Of 161 random states and tops on covered faces, a search twice as long from another seed found one lower by over 0.1 eV for 29 (18%), by 1.12 eV at most, and only a higher one for 25. It found one for 1 of the 2 that had none.", "In 14 random cases with no spin in the narrower cells, VASP's r²SCAN+rVV10 gave the saddles' heights over their two ends within 0.008 eV of this program's on average (1.0% of their mean size), and 0.04 eV at worst."], "outcome": "The top is a saddle that was converged on DFT's forces, with a negative curvature along its mode. DFT relaxations from its two sides gave the structures before and after it. Those could stop at 0.05 eV/Å, so either may be a shelf and no true minimum.", "top_above_the_reactants_eV": {"covered": {"rev-vdW-DF2": 0.59, "r²SCAN+rVV10": 0.7, "optB88-vdW": 0.72, "RPBE": 0.56, "range": "0.16 eV, 25% of their mean size (0.13 eV without RPBE)"}, "clean": {"rev-vdW-DF2": 0.45, "r²SCAN+rVV10": 0.45, "optB88-vdW": 0.56, "RPBE": 0.59}}, "top_above_the_free_molecule_eV": {"covered": {"rev-vdW-DF2": -2.04, "r²SCAN+rVV10": -2.44, "optB88-vdW": -1.82, "RPBE": 1.14, "range": "3.58 eV, 192% of their mean size (0.62 eV without RPBE)", "signs": "differ, but only by RPBE's"}, "clean": {"rev-vdW-DF2": -3.07, "r²SCAN+rVV10": -3.56, "optB88-vdW": -2.86, "RPBE": -0.15}}, "rise_of_the_top_from_the_clean_face_eV": {"rev-vdW-DF2": 1.03, "r²SCAN+rVV10": 1.12, "optB88-vdW": 1.04, "RPBE": 1.28, "range": "0.25 eV, 22% of their mean size (0.09 eV without RPBE)", "signs": "agree"}, "entrance": "PET-MAD pressed the molecule through the layer onto the slab and lifted it off in several ways, and DFT relaxed only the highest point of the lowest one or two, with the height of its centre held and springs that keep its bonds from stretching far, which can raise it. A point whose layer then moved by over 0.8 Å is passed over, so the easiest way in may be lower. It lay 3.1 Å from the slab, and at -0.64 eV against the free molecule in rev-vdW-DF2. So no clear barrier over the gas was seen, but the potential may hide one further in.", "rates": {"about": "By transition-state theory, at kT/h over the highest in free energy of the top and the two sides, with no tunnelling, diffusion or count of equivalent paths. Where two fragments meet, a constant is per site, and is to be multiplied by both coverages. The adsorbate's atoms vibrate harmonically on a rigid slab, with imaginary modes and those under 50 cm⁻¹ raised to that, which understates the entropy of what is loosely bound. They leave out the layer's own vibrations and the entropy of its arrangements. The products apart have no energy here, so no rise to them is counted.", "°C": [200, 300, 400], "forward": {"rev-vdW-DF2_zero_point_change_to_the_top_eV": -0.11, "rev-vdW-DF2_prefactor_over_the_top_at_300_°C_per_s": "8.9e+12", "log10_rate_constant_per_s": {"rev-vdW-DF2": [7.7, 8.7, 9.4], "r²SCAN+rVV10": [6.6, 7.8, 8.6], "optB88-vdW": [6.4, 7.6, 8.4], "RPBE": [8.1, 9.0, 9.7], "range": [1.7, 1.4, 1.3], "range_without_RPBE": [1.3, 1.1, 1.0]}}, "from_the_gas": {"about": "Of an ideal gas that is trapped at every collision, and then either leaves or takes this step, on 15 sites a nm². It assumes a free way to where the path begins, which may be a ready hole in the layer, so the real chance may be orders of magnitude lower.", "collisions_per_site_and_s_at_10_Pa": [5000.0, 4500.0, 4200.0], "log10_chance_per_collision_if_the_way_in_is_free": {"rev-vdW-DF2": [0.0, 0.0, 0.0], "r²SCAN+rVV10": [0.0, 0.0, 0.0], "optB88-vdW": [0.0, 0.0, 0.0], "RPBE": [-16.6, -14.7, -13.3], "range": [16.6, 14.7, 13.3], "range_without_RPBE": [0.0, 0.0, 0.0]}}}, "in_rev-vdW-DF2": {"apart": {"Ru(CH2CHCHCH2)(PhEt)*": "Ru to 4 Ru; C to 2 Ru (×2); C to 1 Ru (×2); H to 1 Ru"}, "along_the_path": {"before": {"eV_against_the_top_on_the_structures_mesh": -0.51, "parting_C9–H11_Å": 1.09, "bonded": "Ru to 3 Ru; C to 1 Ru (×6)"}, "top": {"eV_against_the_top_on_the_structures_mesh": 0.0, "parting_C9–H11_Å": 1.59, "bonded": "Ru to 3 Ru; C to 1 Ru (×7); H to 1 Ru"}, "after": {"eV_against_the_top_on_the_structures_mesh": -0.32, "parting_C9–H11_Å": 2.35, "bonded": "Ru to 3 Ru; C to 1 Ru (×7); H to 3 Ru"}}, "at_the_top": {"bonds_to_the_slab_Å": {"Ru1–Ru(s)": [2.59, 2.61, 2.7], "C9–Ru(s)": [2.11], "H11–Ru(s)": [1.67], "C19–Ru(s)": [2.28], "C20–Ru(s)": [2.25], "C22–Ru(s)": [2.17], "C24–Ru(s)": [2.29], "C26–Ru(s)": [2.27], "C28–Ru(s)": [2.25]}, "own_bonds_Å": {"Ru1–C2": 2.18, "Ru1–C5": 2.15, "C2–C5": 1.43, "Ru1–C7": 2.17, "C5–C7": 1.43, "Ru1–C9": 2.3, "C7–C9": 1.43, "C12–C16": 1.53, "C16–C19": 1.51, "C19–C20": 1.43, "Ru1–C22": 2.36, "C20–C22": 1.48, "Ru1–H23": 1.83, "C22–H23": 1.18, "C22–C24": 1.48, "C24–C26": 1.42, "C19–C28": 1.46, "C26–C28": 1.46}, "bader_charge_e": -0.27, "bader_charges_e": {"Ru1": 0.41, "C2": -0.12, "C5": -0.1, "C7": -0.08, "C9": -0.28, "C12": 0.03, "C16": 0.05, "C19": -0.08, "C20": -0.12, "C22": -0.18, "C24": -0.11, "C26": -0.1, "C28": -0.1}, "work_function_eV": {"the_layer_alone": 5.69, "with_it": 4.46}, "wavenumbers_cm-1": "828i 51 61 79 97 106 138 149 160 172 184 206 212 221 302 330 341 365 380 394 398 428 448 473 479 530 543 570 643 675 718 734 779 825 831 847 852 855 881 884 895 919 924 945 964 977 996 1026 1040 1041 1121 1132 1145 1165 1190 1224 1229 1274 1284 1327 1351 1354 1366 1371 1381 1382 1401 1441 1446 1453 1461 1786 2187 2737 2917 2943 3011 3013 3018 3023 3023 3027 3050 3057 3072 3078 3099", "to_the_nearest_spectators_Å": ["H29–O(l) 2.23", "H10–O(l) 2.31", "H27–O(l) 2.32"], "structure_Å": "Ru1 0.00 0.00 2.08; C2 -1.05 0.62 3.89; H3 -2.05 0.98 3.63; H4 -0.49 1.30 4.54; C5 -0.71 -0.76 3.96; H6 0.02 -1.16 4.67; C7 -1.19 -1.61 2.90; H8 -0.85 -2.64 2.81; C9 -2.07 -0.99 1.95; H10 -2.75 -0.24 2.36; H11 -2.91 -2.22 1.40; C12 5.84 0.96 4.24; H13 4.95 0.59 4.77; H14 5.96 2.02 4.47; H15 6.72 0.42 4.62; C16 5.70 0.73 2.73; H17 5.64 -0.36 2.52; H18 6.63 1.10 2.23; C19 4.48 1.42 2.15; C20 3.25 0.70 2.07; H21 3.26 -0.34 2.42; C22 1.93 1.36 2.03; H23 1.29 0.98 2.94; C24 1.96 2.83 2.08; H25 1.05 3.35 2.40; C26 3.19 3.55 2.13; H27 3.16 4.59 2.44; C28 4.48 2.88 2.10; H29 5.28 3.38 2.65; Ru(s) 1.23 1.01 0.00; Ru(s) -0.15 -1.29 -0.16; Ru(s) -1.38 0.99 -0.02; Ru(s) -2.75 -1.35 -0.01; Ru(s) 4.00 0.98 -0.03; Ru(s) 2.59 3.39 -0.06; Ru(s) 5.29 3.33 0.05; O(l) 6.79 4.13 1.19; O(l) -2.86 1.73 1.16; O(l) 2.53 6.47 1.25"}}, "notes": ["In RPBE the reactant lies above the free molecule at this structure, so barriers and rates from that state mean little there."], "doubts": ["Some of these results are doubtful; see the notes after them."], "notes_on_the_results": {"doubts": ["Ru(CH2CHCHCH2)(PhEt)* has a pose 0.24 eV lower in rev-vdW-DF2 that counts as broken, though its Ru–C distance is only 2.70 Å, so its energy depends on where a bond is taken to end.", "In rev-vdW-DF2 1 of 7 starts of Ru(CH2CHCHCH2)(PhEt)* didn't stay as they were. The lowest of those became Ru(CH2CHCHCH2)* + PhEt*, 0.24 eV below the given state, which may be short-lived.", "Ru(CH2CHCHCH2)(PhEt)* on the clean face is 0.16 eV higher in rev-vdW-DF2 in the lowest pose found with no bond past the usual limit."]}, "run_times": ["a search for a fragment's layers with the learned potential PET-MAD (137 atoms): 3,325 s on 16 vCPUs (AMD EPYC).", "anneals by molecular dynamics, and relaxations with a learned potential, and not DFT (108 atoms): 91 s on one shared H100.", "relaxations with a learned potential, and not DFT (108 atoms): 1 s on one shared H100.", "rev-vdW-DF2 relaxation of a slab in our DFT code, 4 runs (108 atoms): 76 to 169 s each on 16 vCPUs (AMD EPYC).", "rev-vdW-DF2 single point on a slab in our DFT code, with a search for lower electronic states, 4 runs (108 to 137 atoms): 48 to 1,479 s each on 16 vCPUs (AMD EPYC).", "a search for a fragment's poses with the learned potential PET-MAD (129 atoms): 1,349 s on 16 vCPUs (AMD EPYC).", "a search for a step's saddles with the learned potential PET-MAD, 3 runs (129 to 137 atoms): 470 to 1,887 s each on 16 vCPUs (AMD EPYC, Intel Xeon).", "a search for a fragment's poses among spectators with the learned potential PET-MAD (137 atoms): 1,127 s on 16 vCPUs (AMD EPYC).", "rev-vdW-DF2 search for a saddle and its ends in our DFT code, with the learned potential PET-MAD choosing the steps, 3 runs (137 atoms): 1,181 to 4,039 s each on 16 vCPUs (AMD EPYC, Intel Xeon).", "r²SCAN+rVV10 single point on a slab in our DFT code, with a search for lower electronic states, 2 runs (108 to 137 atoms): 403 to 1,342 s each on 16 vCPUs (AMD EPYC, Intel Xeon).", "optB88-vdW single point on a slab in our DFT code, with a search for lower electronic states, 2 runs (108 to 137 atoms): 106 to 111 s each on 16 vCPUs (AMD EPYC).", "RPBE single point on a slab in our DFT code, with a search for lower electronic states, 2 runs (108 to 137 atoms): 74 to 100 s each on 16 vCPUs (AMD EPYC, Intel Xeon).", "rev-vdW-DF2 force constants of an adsorbate by finite differences in our DFT code, 5 runs (137 atoms): 1,063 to 3,908 s each on 16 vCPUs (AMD EPYC, Intel Xeon)."]}